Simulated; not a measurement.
{"formula": "C16H32CuN14O6", "space_group": "P-1", "property": "orbital make-up of the electronic states", "method": {"name": "r²SCAN+rVV10, with Löwdin's projections of the states", "program": "our DFT code", "known_error": "In our tests on 61 crystals, our DFT code and VASP agreed within 0.05 eV on a centre and 1 point on a share nine times in ten, but another choice of orbitals often changes a share by 10 to 60% of itself, and typically moves a centre by 0.1 eV, or by 0.3 for an early metal's d and 0.7 for a metal's p."}, "notes": ["Our DFT code projects the states on free atoms' orbitals, made orthogonal by Löwdin's method, and our own script averages over energy, so counts and shares are approximate.", "A shell's centre is the mean energy of the middle 80% of its filled states, over all its element's atoms, and its marks are the means around their 10% and 90% points. Its count includes its share of the bonds, so a formally empty shell has one too.", "What a shell has below the lowest energy that is counted, as in the 2s bands of N, O and F, is left out, so its count can be short.", "Energies are from the valence-band top, and states are counted down to −12 eV. A shell may have gaps between its marks, so its centre is a mean and needn't be a level. Weight in a distant band can pull a mark far out, and the centre too.", "The shares of the highest filled and the lowest empty state are means over any states that are degenerate with them. Those within 0.3 eV can differ, since a flatter band nearby can outweigh that state.", "The rest of the states lies in shells that aren't named, such as most elements' outer s, or in no orbital, as between the atoms. Most metals' empty p shells aren't projected on, so their neighbours' counts and shares take in part of that weight.", "The remaining notes are on the crystal's structure and ground state.", "Without a U, the gap in r²SCAN+rVV10 of a compound with moments on an open d shell can be several times too narrow.", "r²SCAN+rVV10 can choose the wrong magnetic order, or give one to a crystal that really has none."], "caution": "The crystal's structure or ground state is in some doubt; see the notes after the results.", "values": {"filled_shells": {"Cu 3d": {"electrons_per_atom": 9.3, "centre_eV": -2.23, "lower_mark_eV": -4.5, "upper_mark_eV": -0.8}, "C 2p": {"electrons_per_atom": 2.5, "centre_eV": -6.52, "lower_mark_eV": -9.9, "upper_mark_eV": -3.2}, "O 2p": {"electrons_per_atom": 4.8, "centre_eV": -4.51, "lower_mark_eV": -8.2, "upper_mark_eV": -2.2}, "N 2p": {"electrons_per_atom": 3.3, "centre_eV": -5.47, "lower_mark_eV": -9.4, "upper_mark_eV": -2.1}, "H 1s": {"electrons_per_atom": 0.6, "centre_eV": -6.59, "lower_mark_eV": -9.9, "upper_mark_eV": -3.7}}, "shares_within_0.3_eV_of_the_valence_band_top_percent": {"N 2p": 52, "Cu 3d": 34, "H 1s": 3, "C 2p": 2, "the rest": 8}, "shares_within_0.3_eV_of_the_conduction_band_bottom_percent": {"Cu 3d": 56, "N 2p": 33, "H 1s": 2, "C 2p": 1, "the rest": 8}, "shares_of_the_highest_filled_state_percent": {"N 2p": 52, "Cu 3d": 34, "H 1s": 3, "C 2p": 2, "O 2p": 1, "the rest": 8}, "shares_of_the_lowest_empty_state_percent": {"Cu 3d": 56, "N 2p": 33, "H 1s": 2, "C 2p": 1, "the rest": 8}, "other_spins_edge_below_the_valence_band_top_eV": 0.55, "other_spins_edge_above_the_conduction_band_bottom_eV": 0.71, "top_and_bottom_have_opposite_spins": true}, "structure": {"cell": {"a": 7.432, "b": 8.127, "c": 10.777, "alpha": 109.11, "beta": 97.02, "gamma": 97.59}, "sites": [["Cu", "1a", 0, 0, 0], ["C", "2i", 0.1221, 0.664, 0.3702], ["C", "2i", 0.1247, 0.8544, 0.6026], ["C", "2i", 0.1686, 0.7015, 0.9775], ["C", "2i", 0.1835, 0.0302, 0.6958], ["C", "2i", 0.265, 0.9719, 0.4419], ["C", "2i", 0.2756, 0.1647, 0.6617], ["C", "2i", 0.3252, 0.859, 0.021], ["C", "2i", 0.3933, 0.2846, 0.4973], ["O", "2i", 0.0436, 0.7266, 0.6236], ["O", "2i", 0.304, 0.9396, 0.33], ["O", "2i", 0.3883, 0.3976, 0.1402], ["N", "2i", 0.0141, 0.7446, 0.9015], ["N", "2i", 0.1719, 0.8374, 0.4769], ["N", "2i", 0.1709, 0.1001, 0.8266], ["N", "2i", 0.2543, 0.0175, 0.094], ["N", "2i", 0.2519, 0.267, 0.8674], ["N", "2i", 0.3113, 0.1394, 0.5359], ["N", "2i", 0.3185, 0.3121, 0.7687], ["H", "2i", 0.033, 0.674, 0.2858], ["H", "2i", 0.039, 0.7369, 0.8085], ["H", "2i", 0.0508, 0.5718, 0.4093], ["H", "2i", 0.1072, 0.3394, 0.1123], ["H", "2i", 0.1232, 0.6819, 0.0652], ["H", "2i", 0.2125, 0.5811, 0.919], ["H", "2i", 0.2453, 0.6194, 0.3359], ["H", "2i", 0.251, 0.0184, 0.1888], ["H", "2i", 0.2903, 0.3131, 0.4297], ["H", "2i", 0.3366, 0.133, 0.1025], ["H", "2i", 0.3533, 0.3732, 0.044], ["H", "2i", 0.3693, 0.8774, 0.9326], ["H", "2i", 0.4428, 0.8379, 0.0817], ["H", "2i", 0.4401, 0.4002, 0.5875], ["H", "2i", 0.494, 0.4964, 0.1725], ["H", "2i", 0.5089, 0.2486, 0.4476]], "relaxed_in": "r²SCAN+rVV10", "starting_structure": "a measured one from the Crystallography Open Database"}, "ground_state": {"method": "r²SCAN+rVV10", "program": "our DFT code", "energy_above_hull_meV_per_atom": 162, "magnetic_order": "ferromagnetic", "kind_of_order_is_decided_in_this_method": false}, "notes_on_the_results": {"notes": ["The remaining notes are on the crystal's structure and ground state.", "The magnetic order is undecided, since the lowest states are too close to rank with confidence. The spins lie 7.4 Å or more apart and hardly couple, so they would be paramagnetic at all but the lowest temperatures."]}, "run_times": {"this_property": ["Our DFT code, r²SCAN+rVV10 single point with density of states (69 atoms, 48 k-points, 384-point k-mesh for the density of states, spin-polarised): 6.4 min on 16 vCPUs (AMD EPYC)."]}}